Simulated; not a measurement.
{"step": "Zr(CH3)2(Cp)* → Zr(CH3)2* + (Cp)*", "abbreviations": {"Cp": "cyclopentadienyl, C5H5"}, "face": "D0₂₃-ZrAl₃(110)", "about": "Part of a network of reactions for the thermal atomic layer deposition of ZrAl3 on itself. The slab was cut from the crystal at rev-vdW-DF2's lattice (a = 4.007, c = 17.296 Å), and is 8.6 Å thick, with its lowest 57% of atoms held and Al outermost. In rev-vdW-DF2 it had the lowest surface energy of 26 endings of 5 low-index faces that aren't polar, each in its smallest cell, at chemical potentials midway between those of the film's equilibria with its two neighbouring solids. In rev-vdW-DF2's tests of this slab with Cl, CO and an adatom, a finer k-mesh than the energies' moved an energy of adsorption by up to 0.03 eV (1.9%), a wider cell (where the site was the same) by 0.01 eV (0.7%), and more held layers by 0.05 eV (3.6%), where the percentages are of those energies' mean size. The film is taken to be this form of the crystal, though it may grow in another, or be amorphous.", "method": "Plane-wave PAW DFT in our DFT code. rev-vdW-DF2 made the structures and vibrations, from starts that learned potentials proposed, and r²SCAN+rVV10, optB88-vdW and RPBE are single points on those structures. optB88-vdW is close kin to rev-vdW-DF2, so their agreement shows little, and RPBE has no dispersion, so it binds large fragments too weakly. A star marks what is adsorbed. Each fragment is alone in its cell on a clean face, where a film that grows is crowded and rough. Energies are electronic, with no zero-point energy unless they say so. The slab is Al66Zr18, with its lowest 48 atoms held, in a cell of 1.47 nm² by 27.5 Å, with a dipole correction. Its k-mesh is 2×2 shifted for structures and 3×3 shifted for energies, which are extrapolated from a Gaussian smearing of 0.2 eV. Each energy had a search for lower electronic states. rev-vdW-DF2's also tested for a magnet, and the other methods have spin only where it found one. Wavenumbers are with the slab held still, so by the reduced mass the stretch of a bond to one of its atoms is too low, by up to about half where that atom is much the lighter. Reactants and products are each at their lowest found, and apart, from runs that aren't among those timed here. Atoms count as bonded within 1.22 times the sum of their covalent radii plus 0.1 Å, and hollows of different stacking aren't told apart.", "search": "The learned potential PET-MAD began 32 scans, and refined the lowest. Another learned potential climbed from 32 copies of the lowest tops. DFT tried 3 of the lowest paths, and a lower one may exist. Moves between sites and conformers are taken to be faster than the step. One calculator jumped between all these structures, which is the likely cause of any warning on its trajectory's energy.", "known_errors": ["Against 15 barriers of small molecules on Ru, Rh, Ir and NiAl, derived from measurements (three are those of functionals that match molecular beams, one of them RPBE), the mean absolute error was 0.41 eV (46% of the mean size) in rev-vdW-DF2, 0.50 (55%) in r²SCAN+rVV10, 0.35 (39%) in optB88-vdW and 0.16 (18%) in RPBE. On average rev-vdW-DF2 put the 7 from the gas 0.56 eV (77%) too low, the 5 splittings on the surface 0.29 eV (31%) too low and the 3 recombinations 0.28 eV (22%) too high. In rev-vdW-DF2, 29 differences between them of over 0.2 eV (0.87 on average) were 58% off, and 86% had the right sign. So rev-vdW-DF2 missed our pass mark (0.2 eV and 25%, with differences under 50% off and 85% right in sign). RPBE met it. Trends between faces are barely tested. No measured case had a halogen, a precursor or a large ligand, or was on Mo or a silicide.", "In all 26 whole reactions that were checked against tabulated enthalpies (of metal halides, carbonyls and RuO₄), all four methods put the way from the gaseous precursor to the film too far uphill, by a mean 1.6 to 1.9 eV a molecule (47% to 57% of the mean size). Their spread doesn't show this error, and how it's shared among the steps is unknown.", "A random 162 steps were searched again on PET-MAD alone, about three times as hard and from another seed. In rev-vdW-DF2 its top was over 0.1 eV lower (about 14% of a typical barrier) in 24, and that much higher in 11. Only 10 of the lower ones were converged saddles that lead to the products, and those were at most 0.5 eV lower.", "As a test of the program alone, VASP made r²SCAN+rVV10 single points on the same structures for 1099 steps of smaller fragments without spin. Its barriers differed from our DFT code's by a mean 0.004 eV (0.6% of their mean size), and by at most 0.03."], "outcome": "The top is a saddle that was converged on DFT's forces, with a negative curvature along its mode. DFT relaxations from its two sides gave the structures before and after it. Those could stop at 0.05 eV/Å, so either may be a shelf and no true minimum. It's the highest point of a path of several stages, not all of which DFT followed.", "top_above_the_reactants_eV": {"rev-vdW-DF2": 1.98, "r²SCAN+rVV10": 2.09, "optB88-vdW": 1.95, "RPBE": 1.81, "range": "0.28 eV, 14% of their mean size (0.14 eV without RPBE)"}, "reaction_energy_eV": {"rev-vdW-DF2": 0.67, "r²SCAN+rVV10": 0.69, "optB88-vdW": 0.66, "RPBE": 0.52, "range": "0.17 eV, 27% of their mean size (0.03 eV without RPBE)", "signs": "agree"}, "rates": {"about": "By transition-state theory, at kT/h over the highest in free energy of the top and the two sides, with no tunnelling, diffusion or count of equivalent paths. Where two fragments meet, a constant is per site, and is to be multiplied by both coverages. The adsorbate's atoms vibrate harmonically on a rigid slab, with imaginary modes and those under 50 cm⁻¹ raised to that, which understates the entropy of what is loosely bound.", "°C": [200, 300, 400], "forward": {"rev-vdW-DF2_zero_point_change_to_the_top_eV": -0.12, "rev-vdW-DF2_prefactor_over_the_top_at_300_°C_per_s": "3.0e+13", "log10_rate_constant_per_s": {"rev-vdW-DF2": [-6.5, -2.9, -0.4], "r²SCAN+rVV10": [-7.7, -3.9, -1.2], "optB88-vdW": [-6.2, -2.7, -0.2], "RPBE": [-4.6, -1.4, 0.9], "range": [3.1, 2.5, 2.1], "range_without_RPBE": [1.5, 1.2, 1.0]}}, "backward": {"rev-vdW-DF2_zero_point_change_to_the_top_eV": -0.03, "rev-vdW-DF2_prefactor_over_the_top_at_300_°C_per_s": "1.6e+13", "log10_rate_constant_per_s": {"rev-vdW-DF2": [-0.5, 1.9, 3.7], "r²SCAN+rVV10": [-1.4, 1.2, 3.0], "optB88-vdW": [-0.2, 2.2, 3.8], "RPBE": [-0.2, 2.2, 3.8], "range": [1.2, 1.0, 0.8], "range_without_RPBE": [1.2, 1.0, 0.8]}}}, "in_rev-vdW-DF2": {"apart": {"Zr(CH3)2(Cp)*": "Zr to 5 Al; C to 1 Al (×2)", "Zr(CH3)2*": "Zr to 5 Al; C to 1 Al (×2)", "(Cp)*": "C to 1 Al (×2)"}, "along_the_path": {"before": {"eV_against_the_top_on_the_structures_mesh": -0.69, "parting_Zr1–C16_Å": 2.79, "bonded": "Zr to 4 Al and 1 Zr; C to 1 Al (×4)"}, "top": {"eV_against_the_top_on_the_structures_mesh": 0.0, "parting_Zr1–C16_Å": 3.51, "bonded": "Zr to 3 Al and 1 Zr; C to 1 Al (×3)"}, "after": {"eV_against_the_top_on_the_structures_mesh": -1.25, "parting_Zr1–C16_Å": 4.9, "bonded": "Zr to 5 Al; C to 1 Al (×4)"}}, "at_the_top": {"bonds_to_the_slab_Å": {"Zr1–Al(s)": [2.77, 2.8, 3.01], "Zr1–Zr(s)": [3.17], "C6–Al(s)": [2.22], "C12–Al(s)": [2.23], "C14–Al(s)": [2.3]}, "own_bonds_Å": {"Zr1–C2": 2.27, "Zr1–C6": 2.3, "C10–C12": 1.43, "C12–C14": 1.46, "C14–C16": 1.42, "C10–C18": 1.4, "C16–C18": 1.41}, "bader_charge_e": -0.71, "bader_charges_e": {"Zr1": 1.36, "C2": -0.52, "C6": -0.74, "C10": -0.06, "C12": -0.41, "C14": -0.36, "C16": -0.12, "C18": -0.04}, "work_function_eV": {"clean": 4.21, "with_it": 3.91}, "d_band_centre_of_the_bonded_atoms_when_clean_eV": 1.24, "largest_move_of_a_slab_atom_Å": 0.2, "wavenumbers_cm-1": "21i 50 61 69 85 98 110 112 133 142 176 221 246 265 291 355 367 419 469 554 573 583 584 695 737 740 788 818 849 878 966 992 1042 1058 1095 1105 1165 1231 1304 1345 1346 1362 1375 1379 1406 1431 2771 2870 2876 2937 2956 2994 3037 3071 3101 3112 3128", "structure_Å": "Zr1 0.00 0.00 1.38; C2 -0.28 1.11 3.34; H3 -1.19 1.73 3.47; H4 0.58 1.79 3.46; H5 -0.24 0.38 4.17; C6 1.58 -1.56 1.99; H7 2.33 -2.36 1.89; H8 2.07 -0.78 2.62; H9 0.74 -2.01 2.58; C10 -4.44 -2.97 2.57; H11 -4.80 -4.00 2.64; C12 -5.22 -1.85 2.17; H13 -6.29 -1.75 2.35; C14 -4.33 -0.68 2.22; H15 -4.68 0.34 2.32; C16 -3.06 -1.16 2.65; H17 -2.22 -0.51 2.90; C18 -3.12 -2.56 2.81; H19 -2.29 -3.21 3.07; Zr(s) -1.04 -0.91 -1.48; Al(s) 0.99 1.06 -1.25; Al(s) -1.64 1.69 -0.07; Al(s) 1.68 -1.56 -0.23; Al(s) -5.54 -2.52 0.08; Al(s) -3.43 -0.37 0.12"}}, "run_times": ["a search for a fragment's poses with the learned potential PET-MAD (103 atoms): 784 s on 16 vCPUs (AMD EPYC).", "a search for a step's saddles with the learned potential PET-MAD (103 atoms): 2,392 s on 16 vCPUs (AMD EPYC).", "rev-vdW-DF2 search for a saddle and its ends in our DFT code, with the learned potential PET-MAD choosing the steps, 2 runs (103 atoms): 1,034 to 2,014 s each on 16 vCPUs (Intel Xeon).", "rev-vdW-DF2 relaxation of a slab in our DFT code (84 atoms): 34 s on 16 vCPUs (Intel Xeon).", "rev-vdW-DF2 single point on a slab in our DFT code, with a search for lower electronic states, 3 runs (84 to 103 atoms): 20 to 407 s each on 16 vCPUs (AMD EPYC, Intel Xeon).", "r²SCAN+rVV10 single point on a slab in our DFT code, with a search for lower electronic states, 2 runs (84 to 103 atoms): 112 to 171 s each on 16 vCPUs (AMD EPYC).", "optB88-vdW single point on a slab in our DFT code, with a search for lower electronic states, 2 runs (84 to 103 atoms): 53 to 71 s each on 16 vCPUs (AMD EPYC, Intel Xeon).", "RPBE single point on a slab in our DFT code, with a search for lower electronic states, 2 runs (84 to 103 atoms): 30 to 39 s each on 16 vCPUs (AMD EPYC).", "searches for saddles and their ends with a learned potential, and not DFT (103 atoms): 39 s on one shared H100.", "rev-vdW-DF2 force constants of an adsorbate by finite differences in our DFT code, 4 runs (103 atoms): 403 to 578 s each on 16 vCPUs (AMD EPYC, Intel Xeon)."]}